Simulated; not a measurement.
{"material": "amorphous Ca₀.₅Sn₀.₅O₁.₀₉N₀.₂₇ on GaN", "family": "amorphous insulators on GaN and silicon carbide", "design": {"channel": "GaN", "host": "Ca", "guest": "Sn", "share": 0.5, "nitrogen": 0.2}, "what": "one periodic stack of amorphous Ca₀.₅Sn₀.₅O₁.₀₉N₀.₂₇ and GaN(0001), with two interfaces", "formula": "Ca26Ga120Sn26H18N136O63", "method": "Quenched from the melt with the learned potential PET-MAD, and partly relaxed in r²SCAN with the channel's inner planes held. The barriers use this stack's line-up, HSE06 edges for the channel, and dielectric-dependent PBE0 edges for the vibrating glass. The channel is two mirrored halves, whose backs are capped with hydrogen and face each other across a gap.", "check_against_measurements": {"summary": "Barriers for holes were compared with 18 photoemission values from three groups, mostly of simple oxides on GaN. A change of insulator within one group's values was 0.63 eV off, against 1.03 eV for predicting no change, but among the metal oxides alone it was hardly better than predicting no change. Barriers for electrons failed the same check (1.6 eV off, no better than no change), and oxynitrides, the interface's own dipole and the other properties are unchecked.", "properties": {"barrier for holes": {"bar": "missed, with an error in a change of 0.63 eV, where 0.5 was allowed and predicting no change gives 1.03", "least_change_taken_as_resolved": "0.65 eV"}}, "failed": {"barrier for electrons": "an error in a change of 1.63 eV, against a bar of 0.50 and 1.60 for predicting no change"}}, "caveats": ["By our own rule, a cell is partly crystallised if its cations' strongest Bragg peak is over half a perfect crystal's. Glassy ones have 0.15 to 0.4 of it, and some lie between.", "The hybrid's gaps of these glasses can miss those of real films by about 2 eV either way. Silica's is 9.9 eV against a measured 8.9 (Afanas'ev and Stesmans, 2000), and MgO's barriers on GaN are 2.3 eV for holes and 0.1 for electrons, against a measured 1.2 and 2.8 (Supardan and colleagues, 2019)."], "caution": "Some of these results are doubtful; see the notes after them.", "quench_ps": 13.8, "partly_crystallised": false, "strongest_bragg_peak_of_the_cations": 0.234, "barriers_ev": {"electrons": -0.434, "holes": -0.285}, "r2scan_gap_at_one_k_point_ev": 0.08, "largest_force_left_ev_angstrom": 0.279, "structure_from_learned_potential": {"lattice_angstrom": [[9.567, 5.524, 0.0], [-9.567, 5.524, 0.0], [0.0, 0.0, 49.58]], "sites_fractional": [["Ga", 0.0023, 0.4979, 0.566], ["Ga", 0.1679, 0.8295, 0.5676], ["Ga", 0.9986, 0.9949, 0.5639], ["Ga", 0.1688, 0.3316, 0.5646], ["Ga", 0.3322, 0.6647, 0.566], ["Ga", 0.3348, 0.169, 0.5646], ["Ga", 0.5005, 0.4997, 0.5664], ["Ga", 0.6656, 0.8331, 0.5676], ["Ga", 0.4987, 0.999, 0.5592], ["Ga", 0.6659, 0.3347, 0.5668], ["Ga", 0.8329, 0.6615, 0.5672], ["Ga", 0.8335, 0.1626, 0.5653], ["N", 0.1671, 0.6649, 0.5528], ["N", 0.3324, 0.0005, 0.5524], ["N", 0.166, 0.1643, 0.5522], ["N", 0.3352, 0.4992, 0.5527], ["N", 0.4986, 0.8317, 0.5528], ["N", 0.5012, 0.3339, 0.5526], ["N", 0.6674, 0.6657, 0.5538], ["N", 0.8316, 0.9955, 0.5523], ["N", 0.6662, 0.1677, 0.553], ["N", 0.8347, 0.4971, 0.5534], ["N", 0.9995, 0.8271, 0.5531], ["N", 0.0015, 0.3314, 0.5526], ["Ga", 0.1666, 0.6665, 0.5138], ["Ga", 0.3312, 0.9996, 0.5128], ["Ga", 0.1663, 0.1666, 0.5131], ["Ga", 0.334, 0.4999, 0.5136], ["Ga", 0.5001, 0.8312, 0.513], ["Ga", 0.5006, 0.334, 0.5136], ["Ga", 0.6672, 0.6665, 0.5143], ["Ga", 0.8327, 0.999, 0.5135], ["Ga", 0.6683, 0.1689, 0.513], ["Ga", 0.8339, 0.5003, 0.514], ["Ga", 0.9996, 0.8315, 0.5139], ["Ga", 0.0006, 0.3337, 0.5135], ["N", 0.0, 0.5, 0.5006], ["N", 0.1667, 0.8333, 0.5006], ["N", 0.0, 0.0, 0.5006], ["N", 0.1667, 0.3333, 0.5006], ["N", 0.3333, 0.6667, 0.5006], ["N", 0.3333, 0.1667, 0.5006], ["N", 0.5, 0.5, 0.5006], ["N", 0.6667, 0.8333, 0.5006], ["N", 0.5, 0.0, 0.5006], ["N", 0.6667, 0.3333, 0.5006], ["N", 0.8333, 0.6667, 0.5006], ["N", 0.8333, 0.1667, 0.5006], ["Ga", 0.0, 0.5, 0.4611], ["Ga", 0.1667, 0.8333, 0.4611], ["Ga", 0.0, 0.0, 0.4611], ["Ga", 0.1667, 0.3333, 0.4611], ["Ga", 0.3333, 0.6667, 0.4611], ["Ga", 0.3333, 0.1667, 0.4611], ["Ga", 0.5, 0.5, 0.4611], ["Ga", 0.6667, 0.8333, 0.4611], ["Ga", 0.5, 0.0, 0.4611], ["Ga", 0.6667, 0.3333, 0.4611], ["Ga", 0.8333, 0.6667, 0.4611], ["Ga", 0.8333, 0.1667, 0.4611], ["N", 0.1667, 0.6667, 0.4482], ["N", 0.3333, 1.0, 0.4482], ["N", 0.1667, 0.1667, 0.4482], ["N", 0.3333, 0.5, 0.4482], ["N", 0.5, 0.8333, 0.4482], ["N", 0.5, 0.3333, 0.4482], ["N", 0.6667, 0.6667, 0.4482], ["N", 0.8333, 1.0, 0.4482], ["N", 0.6667, 0.1667, 0.4482], ["N", 0.8333, 0.5, 0.4482], ["N", 0.0, 0.8333, 0.4482], ["N", 1.0, 0.3333, 0.4482], ["Ga", 0.1667, 0.6667, 0.4088], ["Ga", 0.3333, 1.0, 0.4088], ["Ga", 0.1667, 0.1667, 0.4088], ["Ga", 0.3333, 0.5, 0.4088], ["Ga", 0.5, 0.8333, 0.4088], ["Ga", 0.5, 0.3333, 0.4088], ["Ga", 0.6667, 0.6667, 0.4088], ["Ga", 0.8333, 1.0, 0.4088], ["Ga", 0.6667, 0.1667, 0.4088], ["Ga", 0.8333, 0.5, 0.4088], ["Ga", 0.0, 0.8333, 0.4088], ["Ga", 1.0, 0.3333, 0.4088], ["N", 0.0, 0.5, 0.3958], ["N", 0.1667, 0.8333, 0.3958], ["N", 0.0, 0.0, 0.3958], ["N", 0.1667, 0.3333, 0.3958], ["N", 0.3333, 0.6667, 0.3958], ["N", 0.3333, 0.1667, 0.3958], ["N", 0.5, 0.5, 0.3958], ["N", 0.6667, 0.8333, 0.3958], ["N", 0.5, 0.0, 0.3958], ["N", 0.6667, 0.3333, 0.3958], ["N", 0.8333, 0.6667, 0.3958], ["N", 0.8333, 0.1667, 0.3958], ["Ga", 0.0, 0.5, 0.3564], ["Ga", 0.1667, 0.8333, 0.3564], ["Ga", 0.0, 0.0, 0.3564], ["Ga", 0.1667, 0.3333, 0.3564], ["Ga", 0.3333, 0.6667, 0.3564], ["Ga", 0.3333, 0.1667, 0.3564], ["Ga", 0.5, 0.5, 0.3564], ["Ga", 0.6667, 0.8333, 0.3564], ["Ga", 0.5, 0.0, 0.3564], ["Ga", 0.6667, 0.3333, 0.3564], ["Ga", 0.8333, 0.6667, 0.3564], ["Ga", 0.8333, 0.1667, 0.3564], ["N", 0.1667, 0.6667, 0.3435], ["N", 0.3333, 1.0, 0.3435], ["N", 0.1667, 0.1667, 0.3435], ["N", 0.3333, 0.5, 0.3435], ["N", 0.5, 0.8333, 0.3435], ["N", 0.5, 0.3333, 0.3435], ["N", 0.6667, 0.6667, 0.3435], ["N", 0.8333, 1.0, 0.3435], ["N", 0.6667, 0.1667, 0.3435], ["N", 0.8333, 0.5, 0.3435], ["N", 0.0, 0.8333, 0.3435], ["N", 1.0, 0.3333, 0.3435], ["H", 0.3333, 1.0, 0.3229], ["H", 0.1667, 0.1667, 0.3229], ["H", 0.3333, 0.5, 0.3229], ["H", 0.5, 0.8333, 0.3229], ["H", 0.6667, 0.6667, 0.3229], ["H", 0.6667, 0.1667, 0.3229], ["H", 0.8333, 0.5, 0.3229], ["H", 0.0, 0.8333, 0.3229], ["H", 1.0, 0.3333, 0.3229], ["Ga", 0.9964, 0.4989, 0.9962], ["Ga", 0.1676, 0.8282, 0.0011], ["Ga", 0.0032, 0.996, 0.9997], ["Ga", 0.1636, 0.3339, 0.0075], ["Ga", 0.3363, 0.6629, 0.9976], ["Ga", 0.3292, 0.1666, 0.0009], ["Ga", 0.5009, 0.4959, 0.0002], ["Ga", 0.6642, 0.8287, 0.0096], ["Ga", 0.4992, 0.9972, 0.9994], ["Ga", 0.6673, 0.3308, 0.9991], ["Ga", 0.8346, 0.6712, 0.0007], ["Ga", 0.8292, 0.1592, 0.9993], ["N", 0.1679, 0.6601, 0.0118], ["N", 0.3328, 0.9994, 0.0123], ["N", 0.1632, 0.1652, 0.0131], ["N", 0.3352, 0.4983, 0.0128], ["N", 0.4972, 0.8313, 0.0128], ["N", 0.5006, 0.3297, 0.0125], ["N", 0.6643, 0.6615, 0.0144], ["N", 0.8358, 0.9953, 0.013], ["N", 0.6654, 0.1643, 0.0123], ["N", 0.8312, 0.4997, 0.0112], ["N", 0.0035, 0.8331, 0.0135], ["N", 0.9941, 0.331, 0.0121], ["Ga", 0.1663, 0.665, 0.0517], ["Ga", 0.3332, 0.9997, 0.0524], ["Ga", 0.1666, 0.1649, 0.0536], ["Ga", 0.3356, 0.5022, 0.0532], ["Ga", 0.4968, 0.8333, 0.0534], ["Ga", 0.5009, 0.3327, 0.0524], ["Ga", 0.6669, 0.6638, 0.0541], ["Ga", 0.8362, 0.0021, 0.0535], ["Ga", 0.6661, 0.1666, 0.0521], ["Ga", 0.8334, 0.4995, 0.0517], ["Ga", 0.0007, 0.8332, 0.0528], ["Ga", 0.9973, 0.334, 0.0528], ["N", 0.0, 0.5, 0.0653], ["N", 0.1667, 0.8333, 0.0653], ["N", 0.0, 0.0, 0.0653], ["N", 0.1667, 0.3333, 0.0653], ["N", 0.3333, 0.6667, 0.0653], ["N", 0.3333, 0.1667, 0.0653], ["N", 0.5, 0.5, 0.0653], ["N", 0.6667, 0.8333, 0.0653], ["N", 0.5, 0.0, 0.0653], ["N", 0.6667, 0.3333, 0.0653], ["N", 0.8333, 0.6667, 0.0653], ["N", 0.8333, 0.1667, 0.0653], ["Ga", 0.0, 0.5, 0.1048], ["Ga", 0.1667, 0.8333, 0.1048], ["Ga", 0.0, 0.0, 0.1048], ["Ga", 0.1667, 0.3333, 0.1048], ["Ga", 0.3333, 0.6667, 0.1048], ["Ga", 0.3333, 0.1667, 0.1048], ["Ga", 0.5, 0.5, 0.1048], ["Ga", 0.6667, 0.8333, 0.1048], ["Ga", 0.5, 0.0, 0.1048], ["Ga", 0.6667, 0.3333, 0.1048], ["Ga", 0.8333, 0.6667, 0.1048], ["Ga", 0.8333, 0.1667, 0.1048], ["N", 0.1667, 0.6667, 0.1177], ["N", 0.3333, 1.0, 0.1177], ["N", 0.1667, 0.1667, 0.1177], ["N", 0.3333, 0.5, 0.1177], ["N", 0.5, 0.8333, 0.1177], ["N", 0.5, 0.3333, 0.1177], ["N", 0.6667, 0.6667, 0.1177], ["N", 0.8333, 1.0, 0.1177], ["N", 0.6667, 0.1667, 0.1177], ["N", 0.8333, 0.5, 0.1177], ["N", 0.0, 0.8333, 0.1177], ["N", 1.0, 0.3333, 0.1177], ["Ga", 0.1667, 0.6667, 0.1571], ["Ga", 0.3333, 1.0, 0.1571], ["Ga", 0.1667, 0.1667, 0.1571], ["Ga", 0.3333, 0.5, 0.1571], ["Ga", 0.5, 0.8333, 0.1571], ["Ga", 0.5, 0.3333, 0.1571], ["Ga", 0.6667, 0.6667, 0.1571], ["Ga", 0.8333, 1.0, 0.1571], ["Ga", 0.6667, 0.1667, 0.1571], ["Ga", 0.8333, 0.5, 0.1571], ["Ga", 0.0, 0.8333, 0.1571], ["Ga", 1.0, 0.3333, 0.1571], ["N", 0.0, 0.5, 0.1701], ["N", 0.1667, 0.8333, 0.1701], ["N", 0.0, 0.0, 0.1701], ["N", 0.1667, 0.3333, 0.1701], ["N", 0.3333, 0.6667, 0.1701], ["N", 0.3333, 0.1667, 0.1701], ["N", 0.5, 0.5, 0.1701], ["N", 0.6667, 0.8333, 0.1701], ["N", 0.5, 0.0, 0.1701], ["N", 0.6667, 0.3333, 0.1701], ["N", 0.8333, 0.6667, 0.1701], ["N", 0.8333, 0.1667, 0.1701], ["Ga", 0.0, 0.5, 0.2095], ["Ga", 0.1667, 0.8333, 0.2095], ["Ga", 0.0, 0.0, 0.2095], ["Ga", 0.1667, 0.3333, 0.2095], ["Ga", 0.3333, 0.6667, 0.2095], ["Ga", 0.3333, 0.1667, 0.2095], ["Ga", 0.5, 0.5, 0.2095], ["Ga", 0.6667, 0.8333, 0.2095], ["Ga", 0.5, 0.0, 0.2095], ["Ga", 0.6667, 0.3333, 0.2095], ["Ga", 0.8333, 0.6667, 0.2095], ["Ga", 0.8333, 0.1667, 0.2095], ["N", 0.1667, 0.6667, 0.2224], ["N", 0.3333, 1.0, 0.2224], ["N", 0.1667, 0.1667, 0.2224], ["N", 0.3333, 0.5, 0.2224], ["N", 0.5, 0.8333, 0.2224], ["N", 0.5, 0.3333, 0.2224], ["N", 0.6667, 0.6667, 0.2224], ["N", 0.8333, 1.0, 0.2224], ["N", 0.6667, 0.1667, 0.2224], ["N", 0.8333, 0.5, 0.2224], ["N", 0.0, 0.8333, 0.2224], ["N", 1.0, 0.3333, 0.2224], ["H", 0.3333, 1.0, 0.243], ["H", 0.1667, 0.1667, 0.243], ["H", 0.3333, 0.5, 0.243], ["H", 0.5, 0.8333, 0.243], ["H", 0.6667, 0.6667, 0.243], ["H", 0.6667, 0.1667, 0.243], ["H", 0.8333, 0.5, 0.243], ["H", 0.0, 0.8333, 0.243], ["H", 1.0, 0.3333, 0.243], ["Ca", 0.2581, 0.937, 0.8199], ["O", 0.8307, 0.1586, 0.6011], ["Ca", 0.8493, 0.2896, 0.9374], ["O", 0.8913, 0.7015, 0.9121], ["Ca", 0.4873, 0.1494, 0.6769], ["O", 0.156, 0.8092, 0.963], ["O", 0.4435, 0.6681, 0.865], ["O", 0.4961, 0.478, 0.6039], ["N", 0.709, 0.6262, 0.8356], ["O", 0.6584, 0.6443, 0.6516], ["O", 0.975, 0.8334, 0.7739], ["Ca", 0.0986, 0.8402, 0.733], ["O", 0.3806, 0.9503, 0.7786], ["Ca", 0.0336, 0.0224, 0.8567], ["N", 0.0934, 0.2432, 0.7648], ["O", 0.8238, 0.6433, 0.6052], ["O", 0.3723, 0.5063, 0.7608], ["Sn", 0.9338, 0.3498, 0.8544], ["Sn", 0.2765, 0.3075, 0.7419], ["Sn", 0.4353, 0.5643, 0.9361], ["O", 0.278, 0.7422, 0.8224], ["Sn", 0.1128, 0.2761, 0.8079], ["O", 0.7873, 0.0011, 0.7697], ["N", 0.9821, 0.4958, 0.9577], ["Sn", 0.2794, 0.0177, 0.8845], ["N", 0.809, 0.6338, 0.829], ["Ca", 0.4644, 0.8737, 0.9207], ["O", 0.1535, 0.9673, 0.9167], ["O", 0.7641, 0.349, 0.8408], ["O", 0.6571, 0.3141, 0.9582], ["N", 0.3295, 0.4828, 0.6517], ["O", 0.9786, 0.1976, 0.8564], ["O", 0.612, 0.9961, 0.8835], ["N", 0.2177, 0.0817, 0.7435], ["O", 0.2302, 0.7436, 0.9101], ["O", 0.5243, 0.8754, 0.6762], ["N", 0.1932, 0.1282, 0.6495], ["O", 0.6498, 0.8274, 0.6035], ["O", 0.0932, 0.533, 0.8632], ["Ca", 0.3495, 0.4032, 0.8799], ["O", 0.6309, 0.3073, 0.7061], ["N", 0.268, 0.351, 0.7021], ["O", 0.9688, 0.3471, 0.8126], ["Sn", 0.7627, 0.2956, 0.7998], ["Sn", 0.4126, 0.0989, 0.7508], ["O", 0.013, 0.9958, 0.9617], ["N", 0.2906, 0.4366, 0.8236], ["O", 0.9165, 0.0514, 0.9122], ["O", 0.6664, 0.3424, 0.6039], ["Sn", 0.3376, 0.3218, 0.6284], ["O", 0.4583, 0.1128, 0.9094], ["Sn", 0.2733, 0.5884, 0.8431], ["O", 0.2273, 0.6244, 0.7108], ["Ca", 0.0259, 0.6649, 0.6335], ["O", 0.0052, 0.9894, 0.6012], ["O", 0.5431, 0.5054, 0.9059], ["N", 0.4994, 0.8104, 0.7434], ["O", 0.6181, 0.1439, 0.7541], ["Ca", 0.7095, 0.5306, 0.938], ["O", 0.6707, 0.641, 0.7713], ["Sn", 0.164, 0.4475, 0.6817], ["Sn", 0.8137, 0.0649, 0.8819], ["O", 0.3236, 0.1686, 0.602], ["Sn", 0.0685, 0.041, 0.7727], ["Ca", 0.9871, 0.1537, 0.6253], ["Ca", 0.1497, 0.1698, 0.9287], ["Ca", 0.8171, 0.8253, 0.6257], ["O", 0.6524, 0.0954, 0.8097], ["O", 0.524, 0.5038, 0.9635], ["O", 0.881, 0.395, 0.7621], ["Ca", 0.8151, 0.6833, 0.6867], ["Sn", 0.0345, 0.5215, 0.7339], ["N", 0.0988, 0.0823, 0.8125], ["Sn", 0.4022, 0.8153, 0.7094], ["Sn", 0.6598, 0.4898, 0.628], ["O", 0.9654, 0.8948, 0.7078], ["O", 0.8635, 0.0014, 0.661], ["O", 0.3593, 0.9716, 0.7138], ["Sn", 0.5525, 0.6566, 0.7429], ["O", 0.4866, 0.9959, 0.9613], ["O", 0.1203, 0.6725, 0.7604], ["N", 0.5007, 0.3427, 0.6538], ["Ca", 0.4952, 0.7243, 0.6358], ["Ca", 0.6812, 0.4401, 0.7427], ["O", 0.8132, 0.1231, 0.9635], ["N", 0.3522, 0.6671, 0.9592], ["Sn", 0.0423, 0.0092, 0.6763], ["Ca", 0.766, 0.8395, 0.7986], ["Ca", 0.0461, 0.6904, 0.8844], ["O", 0.7156, 0.1859, 0.6668], ["O", 0.0048, 0.8419, 0.6529], ["Ca", 0.8184, 0.3064, 0.6266], ["O", 0.4565, 0.3068, 0.7573], ["N", 0.1903, 0.8338, 0.6048], ["Ca", 0.7867, 0.9261, 0.9483], ["O", 0.183, 0.3343, 0.603], ["O", 0.2582, 0.4094, 0.9201], ["Sn", 0.1684, 0.9845, 0.6203], ["O", 0.5922, 0.7654, 0.9247], ["O", 0.3331, 0.6491, 0.6026], ["N", 0.9772, 0.3629, 0.7061], ["O", 0.5437, 0.8039, 0.8003], ["Ca", 0.4989, 0.4568, 0.7951], ["O", 0.8223, 0.4934, 0.6562], ["O", 0.2443, 0.1753, 0.8794], ["O", 0.411, 0.035, 0.854], ["Sn", 0.5889, 0.9679, 0.7754], ["Ca", 0.8743, 0.1922, 0.7447], ["Sn", 0.4637, 0.4649, 0.6817], ["Ca", 0.5278, 0.8938, 0.8419], ["Sn", 0.8125, 0.376, 0.6883], ["O", 0.3187, 0.1773, 0.9628], ["Ca", 0.6073, 0.1981, 0.8731], ["O", 0.8324, 0.269, 0.8904], ["O", 0.7847, 0.9061, 0.8564], ["Sn", 0.1783, 0.4995, 0.6239], ["Sn", 0.4685, 0.154, 0.9483], ["Sn", 0.7351, 0.0313, 0.6882], ["Sn", 0.1696, 0.6411, 0.9453], ["Ca", 0.6541, 0.7159, 0.885], ["O", 0.1743, 0.6114, 0.6563], ["O", 0.0301, 0.3403, 0.6492], ["O", 0.1241, 0.8781, 0.8591], ["O", 0.9041, 0.5779, 0.7157], ["Ca", 0.3181, 0.6829, 0.78], ["O", 0.0131, 0.4919, 0.6035], ["O", 0.831, 0.7185, 0.9647], ["N", 0.6037, 0.5801, 0.711], ["Ca", 0.9242, 0.6219, 0.7855], ["O", 0.6985, 0.428, 0.7913], ["Sn", 0.0105, 0.8296, 0.9424]]}, "structure_after_r2scan": {"lattice_angstrom": [[9.567, 5.524, 0.0], [-9.567, 5.524, 0.0], [0.0, 0.0, 49.58]], "sites_fractional": [["Ga", 0.0025, 0.5003, 0.5664], ["Ga", 0.1692, 0.8325, 0.5683], ["Ga", 0.999, 0.9973, 0.5642], ["Ga", 0.1694, 0.3341, 0.5651], ["Ga", 0.3325, 0.6666, 0.5663], ["Ga", 0.3355, 0.1713, 0.5649], ["Ga", 0.5006, 0.5012, 0.5666], ["Ga", 0.6655, 0.8343, 0.5675], ["Ga", 0.4992, 0.0006, 0.5599], ["Ga", 0.6658, 0.3366, 0.5672], ["Ga", 0.8333, 0.6637, 0.5676], ["Ga", 0.8335, 0.1644, 0.5657], ["N", 0.1674, 0.6674, 0.5531], ["N", 0.333, 0.0027, 0.5527], ["N", 0.1666, 0.1668, 0.5524], ["N", 0.3356, 0.5013, 0.5529], ["N", 0.4987, 0.8331, 0.5528], ["N", 0.5015, 0.3358, 0.5527], ["N", 0.6677, 0.667, 0.5539], ["N", 0.8319, 0.9976, 0.5525], ["N", 0.6665, 0.1696, 0.5532], ["N", 0.8349, 0.4991, 0.5536], ["N", 0.9999, 0.8294, 0.5534], ["N", 0.0021, 0.3337, 0.553], ["Ga", 0.1666, 0.6669, 0.5141], ["Ga", 0.3313, 0.9999, 0.5131], ["Ga", 0.1664, 0.1669, 0.5133], ["Ga", 0.334, 0.5001, 0.5137], ["Ga", 0.5, 0.8315, 0.5132], ["Ga", 0.5007, 0.3342, 0.5137], ["Ga", 0.6673, 0.6667, 0.5144], ["Ga", 0.8328, 0.9993, 0.5136], ["Ga", 0.6682, 0.169, 0.5133], ["Ga", 0.834, 0.5006, 0.5142], ["Ga", 0.9996, 0.8317, 0.5141], ["Ga", 0.0007, 0.334, 0.5138], ["N", 0.0, 0.5, 0.5006], ["N", 0.1667, 0.8333, 0.5006], ["N", 0.0, 0.0, 0.5006], ["N", 0.1667, 0.3333, 0.5006], ["N", 0.3333, 0.6667, 0.5006], ["N", 0.3333, 0.1667, 0.5006], ["N", 0.5, 0.5, 0.5006], ["N", 0.6667, 0.8333, 0.5006], ["N", 0.5, 0.0, 0.5006], ["N", 0.6667, 0.3333, 0.5006], ["N", 0.8333, 0.6667, 0.5006], ["N", 0.8333, 0.1667, 0.5006], ["Ga", 0.0, 0.5, 0.4611], ["Ga", 0.1667, 0.8333, 0.4611], ["Ga", 0.0, 0.0, 0.4611], ["Ga", 0.1667, 0.3333, 0.4611], ["Ga", 0.3333, 0.6667, 0.4611], ["Ga", 0.3333, 0.1667, 0.4611], ["Ga", 0.5, 0.5, 0.4611], ["Ga", 0.6667, 0.8333, 0.4611], ["Ga", 0.5, 0.0, 0.4611], ["Ga", 0.6667, 0.3333, 0.4611], ["Ga", 0.8333, 0.6667, 0.4611], ["Ga", 0.8333, 0.1667, 0.4611], ["N", 0.1667, 0.6667, 0.4482], ["N", 0.3333, 1.0, 0.4482], ["N", 0.1667, 0.1667, 0.4482], ["N", 0.3333, 0.5, 0.4482], ["N", 0.5, 0.8333, 0.4482], ["N", 0.5, 0.3333, 0.4482], ["N", 0.6667, 0.6667, 0.4482], ["N", 0.8333, 1.0, 0.4482], ["N", 0.6667, 0.1667, 0.4482], ["N", 0.8333, 0.5, 0.4482], ["N", 0.0, 0.8333, 0.4482], ["N", 1.0, 0.3333, 0.4482], ["Ga", 0.1667, 0.6667, 0.4088], ["Ga", 0.3333, 1.0, 0.4088], ["Ga", 0.1667, 0.1667, 0.4088], ["Ga", 0.3333, 0.5, 0.4088], ["Ga", 0.5, 0.8333, 0.4088], ["Ga", 0.5, 0.3333, 0.4088], ["Ga", 0.6667, 0.6667, 0.4088], ["Ga", 0.8333, 1.0, 0.4088], ["Ga", 0.6667, 0.1667, 0.4088], ["Ga", 0.8333, 0.5, 0.4088], ["Ga", 0.0, 0.8333, 0.4088], ["Ga", 1.0, 0.3333, 0.4088], ["N", 0.0, 0.5, 0.3958], ["N", 0.1667, 0.8333, 0.3958], ["N", 0.0, 0.0, 0.3958], ["N", 0.1667, 0.3333, 0.3958], ["N", 0.3333, 0.6667, 0.3958], ["N", 0.3333, 0.1667, 0.3958], ["N", 0.5, 0.5, 0.3958], ["N", 0.6667, 0.8333, 0.3958], ["N", 0.5, 0.0, 0.3958], ["N", 0.6667, 0.3333, 0.3958], ["N", 0.8333, 0.6667, 0.3958], ["N", 0.8333, 0.1667, 0.3958], ["Ga", 0.0, 0.5, 0.3564], ["Ga", 0.1667, 0.8333, 0.3564], ["Ga", 0.0, 0.0, 0.3564], ["Ga", 0.1667, 0.3333, 0.3564], ["Ga", 0.3333, 0.6667, 0.3564], ["Ga", 0.3333, 0.1667, 0.3564], ["Ga", 0.5, 0.5, 0.3564], ["Ga", 0.6667, 0.8333, 0.3564], ["Ga", 0.5, 0.0, 0.3564], ["Ga", 0.6667, 0.3333, 0.3564], ["Ga", 0.8333, 0.6667, 0.3564], ["Ga", 0.8333, 0.1667, 0.3564], ["N", 0.1667, 0.6667, 0.3435], ["N", 0.3333, 1.0, 0.3435], ["N", 0.1667, 0.1667, 0.3435], ["N", 0.3333, 0.5, 0.3435], ["N", 0.5, 0.8333, 0.3435], ["N", 0.5, 0.3333, 0.3435], ["N", 0.6667, 0.6667, 0.3435], ["N", 0.8333, 1.0, 0.3435], ["N", 0.6667, 0.1667, 0.3435], ["N", 0.8333, 0.5, 0.3435], ["N", 0.0, 0.8333, 0.3435], ["N", 1.0, 0.3333, 0.3435], ["H", 0.3333, 1.0, 0.3229], ["H", 0.1667, 0.1667, 0.3229], ["H", 0.3333, 0.5, 0.3229], ["H", 0.5, 0.8333, 0.3229], ["H", 0.6667, 0.6667, 0.3229], ["H", 0.6667, 0.1667, 0.3229], ["H", 0.8333, 0.5, 0.3229], ["H", 0.0, 0.8333, 0.3229], ["H", 1.0, 0.3333, 0.3229], ["Ga", 0.9978, 0.4981, 0.9968], ["Ga", 0.1672, 0.8305, 0.0012], ["Ga", 0.004, 0.0007, 0.9997], ["Ga", 0.1623, 0.3325, 0.996], ["Ga", 0.3355, 0.6632, 0.998], ["Ga", 0.3273, 0.1701, 0.001], ["Ga", 0.498, 0.4984, 0.9997], ["Ga", 0.6646, 0.831, 0.0087], ["Ga", 0.4992, 0.0008, 0.9988], ["Ga", 0.6678, 0.335, 0.9991], ["Ga", 0.8349, 0.6735, 0.0003], ["Ga", 0.8292, 0.1647, 0.0], ["N", 0.1685, 0.6638, 0.0123], ["N", 0.3326, 0.0018, 0.0123], ["N", 0.1627, 0.1667, 0.0135], ["N", 0.3335, 0.499, 0.0125], ["N", 0.4982, 0.8349, 0.0128], ["N", 0.5007, 0.3334, 0.0126], ["N", 0.6649, 0.6638, 0.0142], ["N", 0.8351, 0.9979, 0.0133], ["N", 0.6626, 0.1669, 0.0128], ["N", 0.8323, 0.503, 0.0115], ["N", 0.003, 0.8354, 0.0135], ["N", 0.995, 0.3325, 0.0124], ["Ga", 0.1662, 0.6649, 0.0516], ["Ga", 0.3331, 0.0005, 0.052], ["Ga", 0.1664, 0.1678, 0.0523], ["Ga", 0.3322, 0.4991, 0.0517], ["Ga", 0.4967, 0.8334, 0.053], ["Ga", 0.5006, 0.3334, 0.0521], ["Ga", 0.6663, 0.6638, 0.0535], ["Ga", 0.8364, 0.0023, 0.0532], ["Ga", 0.6662, 0.1672, 0.052], ["Ga", 0.8339, 0.4998, 0.0515], ["Ga", 0.0007, 0.834, 0.0525], ["Ga", 0.0005, 0.3341, 0.0515], ["N", 0.0, 0.5, 0.0653], ["N", 0.1667, 0.8333, 0.0653], ["N", 0.0, 0.0, 0.0653], ["N", 0.1667, 0.3333, 0.0653], ["N", 0.3333, 0.6667, 0.0653], ["N", 0.3333, 0.1667, 0.0653], ["N", 0.5, 0.5, 0.0653], ["N", 0.6667, 0.8333, 0.0653], ["N", 0.5, 0.0, 0.0653], ["N", 0.6667, 0.3333, 0.0653], ["N", 0.8333, 0.6667, 0.0653], ["N", 0.8333, 0.1667, 0.0653], ["Ga", 0.0, 0.5, 0.1048], ["Ga", 0.1667, 0.8333, 0.1048], ["Ga", 0.0, 0.0, 0.1048], ["Ga", 0.1667, 0.3333, 0.1048], ["Ga", 0.3333, 0.6667, 0.1048], ["Ga", 0.3333, 0.1667, 0.1048], ["Ga", 0.5, 0.5, 0.1048], ["Ga", 0.6667, 0.8333, 0.1048], ["Ga", 0.5, 0.0, 0.1048], ["Ga", 0.6667, 0.3333, 0.1048], ["Ga", 0.8333, 0.6667, 0.1048], ["Ga", 0.8333, 0.1667, 0.1048], ["N", 0.1667, 0.6667, 0.1177], ["N", 0.3333, 1.0, 0.1177], ["N", 0.1667, 0.1667, 0.1177], ["N", 0.3333, 0.5, 0.1177], ["N", 0.5, 0.8333, 0.1177], ["N", 0.5, 0.3333, 0.1177], ["N", 0.6667, 0.6667, 0.1177], ["N", 0.8333, 1.0, 0.1177], ["N", 0.6667, 0.1667, 0.1177], ["N", 0.8333, 0.5, 0.1177], ["N", 0.0, 0.8333, 0.1177], ["N", 1.0, 0.3333, 0.1177], ["Ga", 0.1667, 0.6667, 0.1571], ["Ga", 0.3333, 1.0, 0.1571], ["Ga", 0.1667, 0.1667, 0.1571], ["Ga", 0.3333, 0.5, 0.1571], ["Ga", 0.5, 0.8333, 0.1571], ["Ga", 0.5, 0.3333, 0.1571], ["Ga", 0.6667, 0.6667, 0.1571], ["Ga", 0.8333, 1.0, 0.1571], ["Ga", 0.6667, 0.1667, 0.1571], ["Ga", 0.8333, 0.5, 0.1571], ["Ga", 0.0, 0.8333, 0.1571], ["Ga", 1.0, 0.3333, 0.1571], ["N", 0.0, 0.5, 0.1701], ["N", 0.1667, 0.8333, 0.1701], ["N", 0.0, 0.0, 0.1701], ["N", 0.1667, 0.3333, 0.1701], ["N", 0.3333, 0.6667, 0.1701], ["N", 0.3333, 0.1667, 0.1701], ["N", 0.5, 0.5, 0.1701], ["N", 0.6667, 0.8333, 0.1701], ["N", 0.5, 0.0, 0.1701], ["N", 0.6667, 0.3333, 0.1701], ["N", 0.8333, 0.6667, 0.1701], ["N", 0.8333, 0.1667, 0.1701], ["Ga", 0.0, 0.5, 0.2095], ["Ga", 0.1667, 0.8333, 0.2095], ["Ga", 0.0, 0.0, 0.2095], ["Ga", 0.1667, 0.3333, 0.2095], ["Ga", 0.3333, 0.6667, 0.2095], ["Ga", 0.3333, 0.1667, 0.2095], ["Ga", 0.5, 0.5, 0.2095], ["Ga", 0.6667, 0.8333, 0.2095], ["Ga", 0.5, 0.0, 0.2095], ["Ga", 0.6667, 0.3333, 0.2095], ["Ga", 0.8333, 0.6667, 0.2095], ["Ga", 0.8333, 0.1667, 0.2095], ["N", 0.1667, 0.6667, 0.2224], ["N", 0.3333, 1.0, 0.2224], ["N", 0.1667, 0.1667, 0.2224], ["N", 0.3333, 0.5, 0.2224], ["N", 0.5, 0.8333, 0.2224], ["N", 0.5, 0.3333, 0.2224], ["N", 0.6667, 0.6667, 0.2224], ["N", 0.8333, 1.0, 0.2224], ["N", 0.6667, 0.1667, 0.2224], ["N", 0.8333, 0.5, 0.2224], ["N", 0.0, 0.8333, 0.2224], ["N", 1.0, 0.3333, 0.2224], ["H", 0.3333, 1.0, 0.243], ["H", 0.1667, 0.1667, 0.243], ["H", 0.3333, 0.5, 0.243], ["H", 0.5, 0.8333, 0.243], ["H", 0.6667, 0.6667, 0.243], ["H", 0.6667, 0.1667, 0.243], ["H", 0.8333, 0.5, 0.243], ["H", 0.0, 0.8333, 0.243], ["H", 1.0, 0.3333, 0.243], ["Ca", 0.2509, 0.9671, 0.8176], ["O", 0.8299, 0.1628, 0.6016], ["Ca", 0.8733, 0.2881, 0.9359], ["O", 0.8974, 0.7056, 0.9128], ["Ca", 0.4919, 0.1664, 0.6789], ["O", 0.1508, 0.8066, 0.9636], ["O", 0.4347, 0.7034, 0.8659], ["O", 0.4969, 0.4831, 0.6041], ["N", 0.7489, 0.6521, 0.8444], ["O", 0.6578, 0.6513, 0.6519], ["O", 0.9783, 0.8503, 0.78], ["Ca", 0.0824, 0.8583, 0.7353], ["O", 0.4076, 0.9923, 0.7806], ["Ca", 0.0419, 0.0515, 0.8552], ["N", 0.0968, 0.2785, 0.7653], ["O", 0.8249, 0.6501, 0.6056], ["O", 0.3733, 0.5319, 0.7614], ["Sn", 0.9323, 0.3691, 0.8535], ["Sn", 0.2727, 0.3273, 0.7424], ["Sn", 0.4361, 0.578, 0.9361], ["O", 0.2686, 0.7636, 0.8205], ["Sn", 0.1236, 0.3083, 0.8069], ["O", 0.8223, 0.0184, 0.7717], ["N", 0.985, 0.4923, 0.9586], ["Sn", 0.2798, 0.0399, 0.8842], ["N", 0.8453, 0.6556, 0.8364], ["Ca", 0.4596, 0.8857, 0.9195], ["O", 0.1543, 0.9804, 0.9171], ["O", 0.7628, 0.3659, 0.8401], ["O", 0.6603, 0.326, 0.9596], ["N", 0.3301, 0.4919, 0.6518], ["O", 0.983, 0.222, 0.858], ["O", 0.6153, 0.0145, 0.8826], ["N", 0.2012, 0.0998, 0.7458], ["O", 0.2237, 0.7455, 0.9107], ["O", 0.5401, 0.8835, 0.6762], ["N", 0.1933, 0.1368, 0.6496], ["O", 0.65, 0.832, 0.6035], ["O", 0.0942, 0.5508, 0.8624], ["Ca", 0.3338, 0.4205, 0.8795], ["O", 0.6449, 0.3291, 0.7075], ["N", 0.2719, 0.3661, 0.7023], ["O", 0.972, 0.3693, 0.8126], ["Sn", 0.7602, 0.3074, 0.7983], ["Sn", 0.399, 0.1181, 0.7505], ["O", 0.0104, 0.9992, 0.9617], ["N", 0.2956, 0.4582, 0.8267], ["O", 0.9158, 0.1027, 0.9161], ["O", 0.6661, 0.3475, 0.6042], ["Sn", 0.3382, 0.3291, 0.6289], ["O", 0.4582, 0.1228, 0.9089], ["Sn", 0.2738, 0.616, 0.8415], ["O", 0.2408, 0.6293, 0.7133], ["Ca", 0.0262, 0.6729, 0.634], ["O", 0.0048, 0.9952, 0.6015], ["O", 0.5359, 0.5221, 0.9053], ["N", 0.5154, 0.8442, 0.7436], ["O", 0.6799, 0.1882, 0.7625], ["Ca", 0.7074, 0.537, 0.9364], ["O", 0.6658, 0.6577, 0.7708], ["Sn", 0.1667, 0.4608, 0.6826], ["Sn", 0.8188, 0.0884, 0.8823], ["O", 0.3253, 0.1758, 0.6023], ["Sn", 0.0396, 0.0584, 0.773], ["Ca", 0.99, 0.1624, 0.6256], ["Ca", 0.1533, 0.1874, 0.9305], ["Ca", 0.8171, 0.8326, 0.6261], ["O", 0.6711, 0.1114, 0.8136], ["O", 0.5273, 0.5172, 0.9632], ["O", 0.9042, 0.441, 0.7627], ["Ca", 0.8178, 0.6964, 0.687], ["Sn", 0.0457, 0.5544, 0.7332], ["N", 0.1102, 0.1165, 0.8117], ["Sn", 0.4038, 0.8359, 0.7085], ["Sn", 0.6601, 0.4962, 0.6282], ["O", 0.9552, 0.9125, 0.7083], ["O", 0.8661, 0.0106, 0.6605], ["O", 0.3684, 0.9999, 0.7142], ["Sn", 0.5505, 0.6769, 0.7419], ["O", 0.4812, 0.0033, 0.9612], ["O", 0.1371, 0.7101, 0.7599], ["N", 0.5021, 0.3538, 0.6545], ["Ca", 0.4963, 0.736, 0.636], ["Ca", 0.6903, 0.4675, 0.7435], ["O", 0.7945, 0.1206, 0.965], ["N", 0.354, 0.6781, 0.9598], ["Sn", 0.0436, 0.0195, 0.6765], ["Ca", 0.7647, 0.8373, 0.7994], ["Ca", 0.0491, 0.71, 0.8829], ["O", 0.7142, 0.1938, 0.6671], ["O", 0.004, 0.849, 0.6539], ["Ca", 0.8176, 0.3117, 0.6267], ["O", 0.4536, 0.3304, 0.7578], ["N", 0.1917, 0.8416, 0.6056], ["Ca", 0.788, 0.9392, 0.9473], ["O", 0.1838, 0.3412, 0.6034], ["O", 0.2533, 0.4306, 0.9205], ["Sn", 0.1697, 0.9933, 0.6205], ["O", 0.5911, 0.7814, 0.9249], ["O", 0.3319, 0.6568, 0.603], ["N", 0.9816, 0.3874, 0.7066], ["O", 0.5515, 0.8253, 0.8016], ["Ca", 0.5002, 0.4746, 0.7943], ["O", 0.823, 0.5026, 0.6561], ["O", 0.2415, 0.1957, 0.8818], ["O", 0.4097, 0.0624, 0.8528], ["Sn", 0.6087, 0.9935, 0.7772], ["Ca", 0.8851, 0.2243, 0.7444], ["Sn", 0.4675, 0.4813, 0.6814], ["Ca", 0.5183, 0.9249, 0.8408], ["Sn", 0.816, 0.3824, 0.6873], ["O", 0.3218, 0.189, 0.9632], ["Ca", 0.6091, 0.2188, 0.8723], ["O", 0.8307, 0.2914, 0.8897], ["O", 0.8052, 0.9254, 0.8615], ["Sn", 0.1787, 0.5068, 0.6246], ["Sn", 0.4731, 0.1672, 0.9479], ["Sn", 0.7399, 0.0393, 0.6882], ["Sn", 0.1684, 0.6401, 0.9449], ["Ca", 0.6389, 0.7343, 0.8833], ["O", 0.1741, 0.6204, 0.6571], ["O", 0.0309, 0.3479, 0.65], ["O", 0.1271, 0.903, 0.8589], ["O", 0.9199, 0.6217, 0.718], ["Ca", 0.3287, 0.7181, 0.7779], ["O", 0.0129, 0.498, 0.604], ["O", 0.8324, 0.7202, 0.9646], ["N", 0.6041, 0.5944, 0.7114], ["Ca", 0.9485, 0.6358, 0.7889], ["O", 0.705, 0.4506, 0.7921], ["Sn", 0.0137, 0.8362, 0.9423]]}, "definitions": "The barrier for holes is the channel's valence edge less the insulator's, and that for electrons is the insulator's conduction edge less the channel's. By our own rule, the glass's valence edge passes over one filled level for every 20 anions, which in oxides usually puts it 0.2 to 0.7 eV under the highest, and with nitrogen can put it further. Its conduction edge passes over up to as many empty levels that are spread over fewer than ten atoms.", "notes_on_the_results": {"known_limit": "Against 12 measured cases on GaN and SiC, ten of this method's conduction edges were within about 0.8 eV, as often high as low. MgO's was about 3 eV too low, and that of an oxide of Al and Ti 1.5 eV too high. So a change in the barrier for electrons between insulators was no better than predicting none. "}, "run_times": ["r²SCAN and HSE06 on the channel's crystal (4 atoms): 11 s on 16 vCPUs (Intel Xeon).", "melt, quench and vibrations of the glass with PET-MAD, 6 runs (113 atoms): 932 to 2,906 s each on 4 vCPUs (AMD EPYC, Intel Xeon).", "r²SCAN relaxation of the glass in the DFT code, 5 runs (113 atoms): 173 to 2,015 s each on 16 vCPUs (Intel Xeon).", "levels of the glass in the DFT code, once with HSE06 and twice with dielectric-dependent PBE0, 4 runs (113 atoms): 506 to 1,066 s each on 16 vCPUs (Intel Xeon).", "r²SCAN relaxation of the glass in the DFT code, with no result: 628 s on 16 vCPUs (Intel Xeon).", "melt and quench of the insulator on the channel with PET-MAD, 10 runs (299 atoms): 781 to 2,345 s each on 16 vCPUs (AMD EPYC, Intel Xeon).", "r²SCAN relaxation of the stack in the DFT code, 10 runs (389 atoms): 481 to 2,051 s each on 16 vCPUs (Intel Xeon)."]}